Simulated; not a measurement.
{"series": "The resistance of the Σ7 (111) twist boundary in cubic conductors", "what_changes": "the conductor, and with it any crystal structure and the boundary's lowest form, such as which element lies on its plane", "about": "These values are gathered from the members' own records, and the series may have further members that aren't given here. A pair of members is compared in the methods that have both. The methods disagree on it if two put it in opposite orders, each by more than any stated margin, and it's otherwise too close to tell if one is within that margin. Signs are counted likewise. A percentage is null where the mean size is within the margin. Agreement between methods doesn't show that they're right.", "quantities": [{"quantity": "the specific resistance at 300 K, in fΩ m²", "methods_and_checks": [{"for": ["Cu (fcc)", "Ag (fcc)", "Al (fcc)", "Rh (fcc)"], "about": "Landauer transmission from plane-wave DFT, in r²SCAN, PBEsol and LAK (the meta-GGA of Lebeda, Aschebrock and Kümmel), across one flat, ordered boundary that r²SCAN relaxed from potentials' proposals. The resistance leaves out the perfect crystals' ballistic one. This method missed its lab check. As a share of what measured polycrystals show for each boundary crossed, which is itself uncertain by up to twofold, the median resistance of clean coincidence boundaries was about 90% in Al, 20% in Cu and 20% in Ni. Against less certain measurements it was about 50% in Au and 80% in Mo. Aluminium's coherent twin resisted 9 times as much as in its one measurement, in each of two programs. Earlier studies by this method missed too, as real boundaries in bulk metals resisted more than the calculated ones."}, {"for": ["Au (fcc)", "Ir (fcc)"], "about": "Landauer transmission from plane-wave DFT, in r²SCAN, PBEsol, LAK (the meta-GGA of Lebeda, Aschebrock and Kümmel) and PBEsol+SOC (with spin–orbit coupling), across one flat, ordered boundary that r²SCAN relaxed from potentials' proposals. The resistance leaves out the perfect crystals' ballistic one. This method missed its lab check. As a share of what measured polycrystals show for each boundary crossed, which is itself uncertain by up to twofold, the median resistance of clean coincidence boundaries was about 90% in Al, 20% in Cu and 20% in Ni. Against less certain measurements it was about 50% in Au and 80% in Mo. Aluminium's coherent twin resisted 9 times as much as in its one measurement, in each of two programs. Earlier studies by this method missed too, as real boundaries in bulk metals resisted more than the calculated ones."}, {"for": ["CoSi2 (fluorite)", "NiSi2 (fluorite)", "TiN (rock salt)"], "about": "Landauer transmission from plane-wave DFT, in r²SCAN, PBEsol and LAK (the meta-GGA of Lebeda, Aschebrock and Kümmel), across one flat, ordered boundary that r²SCAN relaxed from potentials' proposals. The resistance leaves out the perfect crystals' ballistic one. We found no usable measurement of the resistance of a boundary or fault in such a compound. On elemental metals' clean boundaries this method missed its lab check, as in earlier studies, since real polycrystals resisted up to several times as much."}, {"for": ["Ni (fcc)"], "about": "The resistance leaves out the perfect crystals' ballistic one. In a magnet each spin's resistance is found alone, and the two are combined in parallel. This method missed its lab check. As a share of what measured polycrystals show for each boundary crossed, which is itself uncertain by up to twofold, the median resistance of clean coincidence boundaries was about 90% in Al, 20% in Cu and 20% in Ni. Against less certain measurements it was about 50% in Au and 80% in Mo. Aluminium's coherent twin resisted 9 times as much as in its one measurement, in each of two programs. Earlier studies by this method missed too, as real boundaries in bulk metals resisted more than the calculated ones."}, {"for": ["Pd (fcc)"], "about": "The resistance leaves out the perfect crystals' ballistic one. This method missed its lab check. As a share of what measured polycrystals show for each boundary crossed, which is itself uncertain by up to twofold, the median resistance of clean coincidence boundaries was about 90% in Al, 20% in Cu and 20% in Ni. Against less certain measurements it was about 50% in Au and 80% in Mo. Aluminium's coherent twin resisted 9 times as much as in its one measurement, in each of two programs. Earlier studies by this method missed too, as real boundaries in bulk metals resisted more than the calculated ones."}, {"for": ["Pt (fcc)"], "about": "The resistance leaves out the perfect crystals' ballistic one. This method missed its lab check. As a share of what measured polycrystals show for each boundary crossed, which is itself uncertain by up to twofold, the median resistance of clean coincidence boundaries was about 90% in Al, 20% in Cu and 20% in Ni. Against less certain measurements it was about 50% in Au and 80% in Mo. Aluminium's coherent twin resisted 9 times as much as in its one measurement, in each of two programs. Earlier studies by this method missed too, as real boundaries in bulk metals resisted more than the calculated ones."}], "members": [{"member": "Cu (fcc)", "r²SCAN": 0.103, "PBEsol": 0.105, "LAK": 0.103}, {"member": "Ag (fcc)", "r²SCAN": 0.0883, "PBEsol": 0.0993, "LAK": 0.0825}, {"member": "Al (fcc)", "r²SCAN": 0.286, "PBEsol": 0.241, "LAK": 0.301}, {"member": "Au (fcc)", "r²SCAN": 0.13, "PBEsol": 0.149, "LAK": 0.115, "PBEsol+SOC": 0.165}, {"member": "CoSi2 (fluorite)", "r²SCAN": 1.96, "PBEsol": 1.81, "LAK": 2.1}, {"member": "Ir (fcc)", "note": "In PBEsol+SOC: the program didn't reach its target for the k-points.", "r²SCAN": 0.49, "PBEsol": 0.479, "LAK": 0.512, "PBEsol+SOC": 0.506}, {"member": "Ni (fcc)"}, {"member": "NiSi2 (fluorite)", "r²SCAN": 3.89, "PBEsol": 3.5, "LAK": 4.1}, {"member": "Pd (fcc)"}, {"member": "Pt (fcc)"}, {"member": "Rh (fcc)", "r²SCAN": 0.261, "PBEsol": 0.263, "LAK": 0.258}, {"member": "TiN (rock salt)", "note": "In the transmission's longer slab r²SCAN leaves a force of 0.24 eV/Å on a relaxed atom.", "r²SCAN": 0.924, "PBEsol": 0.901, "LAK": 0.937}]}]}